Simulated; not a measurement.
{"formula": "GaTe", "space_group": "R3m", "property": "Seebeck coefficient against doping and temperature", "of": {"carriers": "holes"}, "method": {"name": "Boltzmann equation at a constant relaxation time, on HSE06's bands with spin–orbit coupling, as our own script fitted them to its levels and r²SCAN's", "program": "The DFT code and BoltzTraP2 26.3.1", "known_error": "In our tests on 16 doped crystals with gaps under 1 eV in r²SCAN, it missed 66 measured coefficients by 20 μV/K in the median, and nine in ten by under 70. Our checks add no k-points between the lines that a note describes, so a value can occasionally be off by several times what they show, above all where many bands cross near an edge, as in a supercell."}, "notes": ["Each mass is that of one parabolic band with as many holes and the same conductivity or Seebeck coefficient. Those are of the holes alone, and count the undoped crystal's own among them.", "The values without an axis are for grains of all orientations side by side.", "While one sign of carrier conducts, the coefficient depends on how the relaxation time changes with energy, and not on its length. The second set of values has scattering in proportion to the density of states, which in doped crystals missed measurements by more, nearly always falling short, and sometimes had the wrong sign.", "The highest power factor is sought among the dopings of 10¹⁷ to 10²¹ per cm³ that give the coefficient the carriers' own sign, and leave the Fermi level within 0.5 eV of the gap.", "Doping only moves the Fermi level in the static crystal's bands, which is crude at 10²¹ per cm³. Phonon drag and polarons are left out, and whether the crystal can be so doped or so heated isn't calculated.", "The remaining notes are on the crystal's structure and ground state.", "Without spin–orbit coupling, a narrow gap in r²SCAN+rVV10 of a compound of Sb, Te, Hg or Tl can be too wide as well as too narrow."], "caution": "Some of these results are doubtful; see the notes after them.", "structure": {"cell": {"a": 4.071, "c": 25.381}, "sites": [["Ga", "3a", 0, 0, 0], ["Ga", "3a", 0, 0, 0.0956], ["Te", "3a", 0, 0, 0.2839], ["Te", "3a", 0, 0, 0.4785]], "relaxed_in": "r²SCAN+rVV10", "starting_structure": "a calculated one from the Alexandria database"}, "values": {"net_doping_per_cm3": [1e+18, 1e+19, 1e+20, 1e+21], "seebeck_coefficient_microvolt_per_K": {"300 K": [348, 167, 53, null], "600 K": [448, 256, 101, null], "900 K": [463, 313, 141, null]}, "seebeck_coefficient_with_scattering_by_density_of_states_microvolt_per_K": {"300 K": [289, 115, 24, null], "600 K": [384, 194, 54, null], "900 K": [422, 247, 84, null]}, "seebeck_coefficient_by_axis_microvolt_per_K": {"a": {"300 K": [348, 169, 59, null], "600 K": [455, 264, 112, null], "900 K": [420, 326, 157, null]}, "c": {"300 K": [348, 167, 50, null], "600 K": [445, 253, 96, null], "900 K": [484, 307, 134, null]}}, "conductivity_over_relaxation_time_1e18_per_ohm_m_s": {"300 K": [0.11, 1.0, 8.1, null], "600 K": [0.094, 0.91, 7.7, null], "900 K": [0.089, 0.83, 7.3, null]}, "conductivity_over_relaxation_time_by_axis_1e18_per_ohm_m_s": {"a": {"300 K": [0.046, 0.44, 3.7, null], "600 K": [0.041, 0.4, 3.7, null], "900 K": [0.043, 0.38, 3.6, null]}, "c": {"300 K": [0.23, 2.2, 17, null], "600 K": [0.2, 1.9, 16, null], "900 K": [0.18, 1.7, 15, null]}}, "undoped_seebeck_coefficient_microvolt_per_K": {"600 K": -63, "900 K": -71}, "undoped_seebeck_coefficient_with_scattering_by_density_of_states_microvolt_per_K": {"600 K": 308, "900 K": 193}, "undoped_seebeck_coefficient_by_axis_microvolt_per_K": {"a": {"600 K": -456, "900 K": -356}, "c": {"600 K": 346, "900 K": 250}}, "undoped_conductivity_over_relaxation_time_1e18_per_ohm_m_s": {"600 K": 0.001, "900 K": 0.031}, "undoped_conductivity_over_relaxation_time_by_axis_1e18_per_ohm_m_s": {"a": {"600 K": 0.00078, "900 K": 0.024}, "c": {"600 K": 0.0015, "900 K": 0.043}}, "undoped_carriers_of_each_sign_per_cm3": {"600 K": 5300000000000000.0, "900 K": 1.7e+17}, "fermi_level_below_the_valence_band_top_eV": {"300 K": [-0.04, 0.04, 0.2, null], "600 K": [-0.14, -0.01, 0.18, null], "900 K": [-0.26, -0.08, 0.16, null]}, "conductivity_mass_in_electron_masses": {"300 K": [0.26, 0.28, 0.35, null], "600 K": [0.3, 0.31, 0.36, null], "900 K": [0.34, 0.34, 0.39, null]}, "seebeck_mass_in_electron_masses": {"300 K": [0.32, 0.33, 0.38, null], "600 K": [0.35, 0.36, 0.39, null], "900 K": [0.37, 0.38, 0.4, null]}, "highest_power_factor_over_relaxation_time_1e10_W_per_m_K2_s": {"300 K": 3.0, "600 K": 8.2, "900 K": 15}, "doping_at_that_power_factor_per_cm3": {"300 K": 2e+19, "600 K": 5e+19, "900 K": 1e+20}, "seebeck_coefficient_at_that_power_factor_microvolt_per_K": {"300 K": 128, "600 K": 135, "900 K": 139}, "gap_of_these_bands_eV": 0.87}, "ground_state": {"method": "r²SCAN+rVV10", "program": "dft", "energy_above_hull_meV_per_atom": 0, "magnetic_order": "none"}, "notes_on_the_results": {"notes": ["The bands are r²SCAN's, corrected by a fit to HSE06's own levels at 58 k-points. Near the edges the fit misses a point that is left out of it by about 1 meV, on average.", "The bands have a gap of 0.87 eV, against a gap of 0.54 eV in r²SCAN with spin–orbit coupling.", "Within 0.3 eV of their top, the valence bands have maxima at the zone-boundary point k = (0, 0, 1.5) (one valley). Here k is in the reciprocal axes of the conventional cell. Valleys with a barrier of under 15 meV between them count as one. Where two bands cross, the interpolation can make the crossing look like a valley.", "The sums count the calculated bands' states within 1.2 eV of the band edges, with BoltzTraP2's limit on the Fermi function's argument (fd._FD_XMAX) set to 60. For the second set, our script finds the mean squared velocity at each energy in bins of 0.005 meV, on up to eight randomly shifted k-meshes.", "BoltzTraP2 interpolated the bands from 1,294 k-points that symmetry leaves distinct, and misses further points near the edges by about 1 meV. The crystal's lattice planes lie up to 8.5 Å apart, so each k-point near a band edge was put on a line of 16 across the zone, at right angles to those planes. As a check, the sums were repeated with lines of half as many, and with a Fourier series that is smoother from one line to the next, each time with other random shifts. That changes the given tables of Seebeck coefficients and conductivities by 3% or less, with a coefficient's size taken as at least 86 μV/K and at most 500.", "The undoped crystal's own electrons and holes change the coefficient by 10 μV/K or more up to 10¹⁸ per cm³ at 900 K, and the second set's often at heavier doping and lower temperature too. Those values hang on the gap, and on giving electrons and holes the same relaxation time.", "The undoped values hang on the gap, and the coefficient above all on the assumption that electrons and holes have the same relaxation time. At 600 and 900 K the two sets disagree even in its sign, so the bands alone don't settle it. At 600 K they hold only for a perfect crystal, since a real one's defects can outnumber so few carriers. At 300 K so few carriers cross the gap that they aren't given.", "A null Seebeck coefficient at one doping is where the Fermi level would lie over 0.5 eV beyond the gap, which wasn't calculated."]}, "run_times": {"this_property": ["r²SCAN single point, 2 runs (4 atoms): 5 s (100 k-points) and 8 s (392 k-points) on 4 vCPUs (AMD EPYC).", "r²SCAN single point with band energies, 2 runs (4 atoms, 242 k-points): 11 s (bands at 38 k-points) and 16 s (bands at 150 k-points) on 4 vCPUs (AMD EPYC).", "r²SCAN+SOC single point with band energies, 4 runs (4 atoms, 196 k-points): from 15 s (bands at 10 k-points) to 21 s (bands at 41 k-points) on 4 vCPUs (AMD EPYC), summing to 71 s.", "r²SCAN+SOC single point with band energies, 2 runs (4 atoms, 196 k-points): 12 s (bands at 98 k-points) and 14 s (bands at 91 k-points) on 16 vCPUs (AMD EPYC).", "Gaussian-process model of a hybrid's correction to the bands, 3 runs: 1 s each on 4 vCPUs (AMD EPYC), summing to 3 s.", "HSE06+SOC single point with band energies, 2 runs (4 atoms, 50 k-points, light settings): 73 s (bands at 20 k-points) and 90 s (bands at 28 k-points) on 16 vCPUs (AMD EPYC).", "r²SCAN+SOC single point with band energies, 5 runs (4 atoms, 196 k-points): from 48 s to 55 s (both of those: bands at 211 k-points) on 16 vCPUs (Intel Xeon), summing to 4.3 min.", "BoltzTraP2, band interpolation and Boltzmann transport, 3 runs (4 atoms, 8 bands): from 54 s to 79 s (both of those: 1,294 irreducible k-points) on 4 vCPUs (AMD EPYC), summing to 3.2 min.", "BoltzTraP2, band interpolation and search for valleys (4 atoms, 8 bands, 247 irreducible k-points): 19 s on 4 vCPUs (AMD EPYC).", "Together these used 2.3 vCPU-hours."]}}